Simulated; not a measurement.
{"step": "Me-amd* + NH3* → HMe-amd* + NH2*", "abbreviations": {"HMe-amd": "N,N'-dimethylacetamidine, C4H10N2", "Me-amd": "N,N'-dimethylacetamidinate, C4H9N2"}, "face": "Ru(10-11)", "about": "Part of a network of reactions for the thermal atomic layer deposition of Ru on itself. The slab was cut from the crystal at rev-vdW-DF2's lattice (a = 2.711, c = 4.276 Å), and is 6.5 Å thick, with its lowest 50% of atoms held. In rev-vdW-DF2 its surface energy is 10% above that of the lowest face that was tried, (0001). In rev-vdW-DF2's tests of this slab with Cl, CO and an adatom, a finer k-mesh than the energies' moved an energy of adsorption by up to 0.02 eV (1.0%), a wider cell (where the site was the same) by 0.008 eV (0.4%), and more held layers by 0.09 eV (4.8%), where the percentages are of those energies' mean size.", "method": "Plane-wave PAW DFT in our DFT code. rev-vdW-DF2 made the structures and vibrations, from starts that learned potentials proposed, and r²SCAN+rVV10, optB88-vdW and RPBE are single points on those structures. optB88-vdW is close kin to rev-vdW-DF2, so their agreement shows little, and RPBE has no dispersion, so it binds large fragments too weakly. A star marks what is adsorbed. Each fragment is alone in its cell on a clean face, where a film that grows is crowded and rough. Energies are electronic, with no zero-point energy unless they say so. The slab is Ru56, with its lowest 28 atoms held, in a cell of 0.93 nm² by 25 Å, with a dipole correction. Its k-mesh is 2×2 shifted for structures and 3×3 for energies, which are extrapolated from a Gaussian smearing of 0.2 eV. Each energy had a search for lower electronic states. rev-vdW-DF2's also tested for a magnet, and the other methods have spin only where it found one. Wavenumbers are with the slab held still, so by the reduced mass the stretch of a bond to one of its atoms is too low, by up to about half where that atom is much the lighter. Reactants and products are each at their lowest found, and apart, from runs that aren't among those timed here. Atoms count as bonded within 1.22 times the sum of their covalent radii plus 0.1 Å, and hollows of different stacking aren't told apart.", "search": "The learned potential PET-MAD began 18 scans and 40 guesses with the bonds half made, and refined the lowest, which it also tried at 24 other places. Another learned potential climbed from 32 copies of the lowest tops. DFT tried 3 of the lowest paths, and a lower one may exist. Moves between sites and conformers are taken to be faster than the step. One calculator jumped between all these structures, which is the likely cause of any warning on its trajectory's energy.", "known_errors": ["Against 15 barriers of small molecules on Ru, Rh, Ir and NiAl, derived from measurements (three are those of functionals that match molecular beams, one of them RPBE), the mean absolute error was 0.41 eV (46% of the mean size) in rev-vdW-DF2, 0.50 (55%) in r²SCAN+rVV10, 0.35 (39%) in optB88-vdW and 0.16 (18%) in RPBE. On average rev-vdW-DF2 put the 7 from the gas 0.56 eV (77%) too low, the 5 splittings on the surface 0.29 eV (31%) too low and the 3 recombinations 0.28 eV (22%) too high. In rev-vdW-DF2, 29 differences between them of over 0.2 eV (0.87 on average) were 58% off, and 86% had the right sign. So rev-vdW-DF2 missed our pass mark (0.2 eV and 25%, with differences under 50% off and 85% right in sign). RPBE met it. Trends between faces are barely tested. No measured case had a halogen, a precursor or a large ligand, or was on Mo or a silicide.", "A random 162 steps were searched again on PET-MAD alone, about three times as hard and from another seed. In rev-vdW-DF2 its top was over 0.1 eV lower (about 14% of a typical barrier) in 24, and that much higher in 11. Only 10 of the lower ones were converged saddles that lead to the products, and those were at most 0.5 eV lower.", "As a test of the program alone, VASP made r²SCAN+rVV10 single points on the same structures for 1099 steps of smaller fragments without spin. Its barriers differed from our DFT code's by a mean 0.004 eV (0.6% of their mean size), and by at most 0.03."], "outcome": "The top is a saddle that was converged on DFT's forces, with a negative curvature along its mode. DFT relaxations from its two sides gave the structures before and after it. Those could stop at 0.05 eV/Å, so either may be a shelf and no true minimum.", "top_above_the_reactants_eV": {"rev-vdW-DF2": 0.94, "r²SCAN+rVV10": 1.0, "optB88-vdW": 0.92, "RPBE": 1.09, "range": "0.17 eV, 17% of their mean size (0.08 eV without RPBE)"}, "reaction_energy_eV": {"rev-vdW-DF2": 0.02, "r²SCAN+rVV10": 0.0, "optB88-vdW": 0.02, "RPBE": 0.09, "range": "0.09 eV, of values near zero (0.02 eV without RPBE)", "signs": "too near zero to tell"}, "rates": {"about": "By transition-state theory, at kT/h over the highest in free energy of the top and the two sides, with no tunnelling, diffusion or count of equivalent paths. Where two fragments meet, a constant is per site, and is to be multiplied by both coverages. The adsorbate's atoms vibrate harmonically on a rigid slab, with imaginary modes and those under 50 cm⁻¹ raised to that, which understates the entropy of what is loosely bound.", "°C": [200, 300, 400], "forward": {"rev-vdW-DF2_zero_point_change_to_the_top_eV": -0.14, "rev-vdW-DF2_prefactor_over_the_top_at_300_°C_per_s": "1.8e+11", "log10_rate_constant_per_s": {"rev-vdW-DF2": [2.8, 4.2, 5.3], "r²SCAN+rVV10": [2.1, 3.7, 4.8], "optB88-vdW": [3.0, 4.4, 5.4], "RPBE": [1.2, 2.9, 4.1], "range": [1.8, 1.5, 1.3], "range_without_RPBE": [0.9, 0.7, 0.6]}}, "backward": {"rev-vdW-DF2_zero_point_change_to_the_top_eV": -0.17, "rev-vdW-DF2_prefactor_over_the_top_at_300_°C_per_s": "4.4e+12", "log10_rate_constant_per_s": {"rev-vdW-DF2": [4.7, 6.1, 7.1], "r²SCAN+rVV10": [3.8, 5.4, 6.5], "optB88-vdW": [4.9, 6.3, 7.3], "RPBE": [3.8, 5.4, 6.5], "range": [1.1, 0.9, 0.8], "range_without_RPBE": [1.1, 0.9, 0.8]}}}, "in_rev-vdW-DF2": {"apart": {"Me-amd*": "N to 2 Ru (×2); C to 2 Ru", "NH3*": "N to 1 Ru", "HMe-amd*": "N to 2 Ru; C to 1 Ru; N to 1 Ru", "NH2*": "N to 2 Ru"}, "along_the_path": {"before": {"eV_against_the_top_on_the_structures_mesh": -0.75, "parting_N16–H19_Å": 1.02, "forming_N11–H19_Å": 2.79, "bonded": "N to 2 Ru (×2); C to 2 Ru; N to 1 Ru"}, "top": {"eV_against_the_top_on_the_structures_mesh": 0.0, "parting_N16–H19_Å": 1.35, "forming_N11–H19_Å": 1.25, "bonded": "N to 2 Ru; C to 1 Ru; N to 1 Ru (×2)"}, "after": {"eV_against_the_top_on_the_structures_mesh": -0.09, "parting_N16–H19_Å": 1.82, "forming_N11–H19_Å": 1.06, "bonded": "N to 2 Ru; C to 1 Ru; N to 1 Ru (×2)"}}, "at_the_top": {"bonds_to_the_slab_Å": {"N5–Ru(s)": [2.08, 2.13], "C6–Ru(s)": [2.2], "N11–Ru(s)": [2.14], "N16–Ru(s)": [2.09]}, "own_bonds_Å": {"C1–N5": 1.48, "N5–C6": 1.47, "C6–C7": 1.53, "C6–N11": 1.44, "N11–C12": 1.46, "N11–H19": 1.25, "N16–H19": 1.35}, "bader_charge_e": -0.73, "bader_charges_e": {"C1": 0.3, "N5": -0.96, "C6": 0.48, "C7": 0.0, "N11": -1.02, "C12": 0.3, "N16": -1.08}, "work_function_eV": {"clean": 5.2, "with_it": 3.82}, "d_band_centre_of_the_bonded_atoms_when_clean_eV": -1.38, "largest_move_of_a_slab_atom_Å": 0.14, "wavenumbers_cm-1": "1067i 104 114 131 159 165 212 233 240 253 285 294 332 340 349 433 442 513 531 588 644 690 728 750 869 979 1003 1035 1052 1078 1083 1126 1142 1175 1332 1343 1376 1382 1405 1412 1419 1423 1434 1438 1496 1625 2868 2888 2896 2938 2961 2974 2987 3008 3024 3342 3432", "structure_Å": "C1 0.00 0.00 2.67; H2 -0.93 0.08 3.26; H3 0.29 1.01 2.34; H4 0.79 -0.41 3.32; N5 -0.17 -0.86 1.48; C6 -0.42 -2.28 1.78; C7 -1.39 -2.50 2.95; H8 -2.26 -1.84 2.84; H9 -1.76 -3.54 2.96; H10 -0.90 -2.30 3.92; N11 0.83 -2.99 1.86; C12 0.87 -4.21 2.67; H13 0.15 -4.96 2.31; H14 1.88 -4.64 2.59; H15 0.67 -3.99 3.73; N16 3.09 -1.77 2.15; H17 3.12 -0.84 2.56; H18 3.80 -2.34 2.62; H19 1.85 -2.33 2.14; Ru(s) 1.02 -0.43 -0.22; Ru(s) -1.63 -0.38 0.08; Ru(s) -1.57 -3.12 0.10; Ru(s) 1.08 -3.16 -0.25; Ru(s) 3.39 -1.75 0.09"}}, "run_times": ["a search for a fragment's poses with the learned potential PET-MAD (71 atoms): 918 s on 16 vCPUs (Intel Xeon).", "a search for a step's saddles with the learned potential PET-MAD (75 atoms): 998 s on 16 vCPUs (AMD EPYC).", "rev-vdW-DF2 search for a saddle and its ends in our DFT code, with the learned potential PET-MAD choosing the steps, 2 runs (75 atoms): 463 to 953 s each on 16 vCPUs (AMD EPYC, Intel Xeon).", "rev-vdW-DF2 relaxation of a slab in our DFT code (56 atoms): 27 s on 16 vCPUs (AMD EPYC).", "rev-vdW-DF2 single point on a slab in our DFT code, with a search for lower electronic states, 3 runs (56 to 75 atoms): 19 to 386 s each on 16 vCPUs (AMD EPYC).", "r²SCAN+rVV10 single point on a slab in our DFT code, with a search for lower electronic states, 2 runs (56 to 75 atoms): 107 to 324 s each on 16 vCPUs (AMD EPYC, Intel Xeon).", "optB88-vdW single point on a slab in our DFT code, with a search for lower electronic states, 2 runs (56 to 75 atoms): 68 to 84 s each on 16 vCPUs (AMD EPYC, Intel Xeon).", "RPBE single point on a slab in our DFT code, with a search for lower electronic states, 2 runs (56 to 75 atoms): 29 to 41 s each on 16 vCPUs (AMD EPYC).", "searches for saddles and their ends with a learned potential, and not DFT (75 atoms): 19 s on one shared H100.", "rev-vdW-DF2 force constants of an adsorbate by finite differences in our DFT code, 4 runs (75 atoms): 442 to 670 s each on 16 vCPUs (AMD EPYC, Intel Xeon)."]}